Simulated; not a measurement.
{"material": "amorphous Mo₅₈N₃₃Ti₉", "nominal_atomic_percent": {"Mo": 58.0, "N": 33.0, "Ti": 9.0}, "how_its_cells_were_made": "The learned potential PET-MAD-S 1.6 cooled 6 melts of about 100 atoms (starting temperature 3100 to 3500 K) at 68 to 77 K/ps, with its pressure corrected to DFT's, to 45% of their starting temperature, and then to 300 K in a few ps. VASP, in r²SCAN at one k-point, without spin, then relaxed each glass's atoms and volume at 0 K. Springs keep nitrogen atoms from pairing while a cell is hot, so a real melt might lose that nitrogen as gas. So fast a quench leaves more disorder than a real glass has, and the composition may really crystallise or unmix.", "cell": "Number 4 of 6. One cell's values scatter about the glass's.", "atoms_in_the_cell": {"Mo": 59, "N": 34, "Ti": 9}, "structure": {"method": "A learned potential's quench, relaxed in r²SCAN by VASP.", "cubic_cell_side_angstrom": 10.907, "positions_angstrom": {"Mo": [[0.02, 1.97, 6.39], [0.15, 1.04, 1.96], [2.66, 10.87, 0.69], [5.41, 10.5, 0.44], [1.82, 2.97, 1.44], [0.21, 8.59, 6.79], [7.32, 8.53, 0.4], [9.02, 1.65, 8.73], [2.52, 0.56, 3.35], [10.51, 7.69, 4.17], [0.08, 9.95, 0.19], [9.31, 3.41, 0.32], [2.93, 1.37, 6.51], [4.25, 0.03, 8.78], [4.77, 8.1, 9.73], [7.2, 4.01, 8.45], [7.2, 7.46, 7.46], [3.51, 2.08, 10.51], [7.26, 0.88, 4.38], [9.32, 6.33, 6.64], [8.46, 3.1, 6.06], [9.93, 4.21, 8.21], [6.4, 1.76, 10.03], [8.59, 10.71, 10.84], [1.4, 2.82, 4.12], [1.29, 6.28, 7.82], [5.89, 10.09, 6.14], [4.78, 1.65, 2.25], [5.57, 4.04, 0.33], [9.39, 9.48, 8.35], [4.92, 5.99, 7.72], [6.4, 4.87, 5.8], [7.42, 1.55, 1.74], [8.82, 5.15, 4.41], [1.23, 10.16, 8.53], [1.0, 9.22, 2.72], [1.77, 3.44, 8.01], [0.6, 4.81, 10.46], [6.24, 9.89, 2.93], [10.57, 10.64, 4.57], [10.77, 5.21, 2.09], [0.23, 4.64, 5.65], [2.22, 9.87, 5.36], [3.78, 8.85, 3.45], [3.31, 4.49, 6.13], [6.74, 6.19, 9.87], [4.62, 2.28, 4.81], [6.68, 10.18, 8.78], [6.34, 1.68, 7.14], [3.34, 8.31, 7.25], [4.65, 3.18, 8.17], [7.79, 5.52, 1.41], [2.05, 8.15, 9.94], [6.64, 3.66, 3.34], [9.9, 7.68, 1.34], [9.49, 2.35, 3.52], [8.43, 9.11, 5.15], [8.98, 10.06, 2.56], [5.53, 7.52, 5.31]], "N": [[3.8, 6.61, 6.03], [0.95, 8.27, 0.86], [9.37, 6.51, 2.94], [1.79, 5.01, 1.5], [7.43, 6.57, 5.27], [7.7, 9.44, 7.07], [3.2, 6.78, 8.68], [3.19, 1.85, 8.47], [0.45, 6.72, 5.9], [6.81, 8.2, 9.36], [4.21, 9.18, 5.46], [10.37, 0.1, 9.43], [3.57, 7.11, 0.29], [2.05, 3.48, 10.12], [5.81, 5.04, 2.13], [0.78, 6.67, 9.73], [8.28, 3.41, 2.12], [8.38, 5.79, 8.56], [10.56, 4.07, 3.74], [2.11, 4.72, 4.49], [4.17, 10.55, 2.26], [3.91, 3.23, 1.38], [8.26, 1.77, 10.75], [4.82, 4.31, 4.62], [9.68, 5.65, 0.4], [2.81, 10.32, 7.35], [5.67, 7.92, 3.29], [10.89, 2.4, 8.31], [6.61, 2.66, 5.27], [1.37, 0.95, 5.18], [9.28, 8.61, 10.44], [3.46, 6.71, 3.07], [3.73, 9.69, 10.41], [5.3, 4.79, 9.36]], "Ti": [[2.25, 6.73, 4.73], [7.62, 7.49, 3.27], [9.76, 6.91, 9.48], [8.69, 0.32, 6.5], [2.15, 6.9, 1.65], [3.37, 5.31, 10.13], [0.59, 1.76, 10.14], [3.67, 4.58, 2.99], [5.13, 6.85, 1.64]]}}, "density": {"method": "The volume that VASP's r²SCAN gave after the learned potential's quench.", "known_error": "Against 31 measured amorphous metals it was 3% high on average, and its root-mean-square error in a change was 9%.", "g_per_cm3": 8.41}, "resistivity": {"method": "Calculated by the Kubo–Greenwood formula, in r²SCAN without spin, by our plane-wave PAW DFT code, at 500 eV on a shifted 3×3×3 mesh. The formula's delta function is broadened to a half-width of 0.1 eV at 1/e of its height. The conductivity is averaged over the axes. The structure is VASP's relaxed one, with no thermal motion, so the temperature enters only by the Fermi function. Spin–orbit coupling, localisation beyond the cell, and a real sample's impurities, voids and surfaces are left out.", "known_error": "It narrowly missed our bar on 93 measured amorphous metals with under 40% of Mn, Fe and Co. It was about 10% low on average, and the root-mean-square error of the logarithm was 26% (32% among films), against 53% for one constant. By a split made afterwards, the 71 that are based on transition metals give 21% against 28%, with 83% of clearly different pairs in the right order, where our bar is 85%. All ten that measure over 300 µΩ cm came out at 0.4 to 0.7 of that. Only one of the 93 held nitrogen, and none was a boride or phosphide of an early transition metal.", "cautions": ["Some of these results are doubtful; see the notes after them."], "at_300_k_microohm_cm": 189.0, "at_other_broadenings_microohm_cm": {"0.05 eV": 202.0, "0.2 eV": 180.0, "0.4 eV": 172.0}, "notes_on_the_results": {"cautions": ["In this cell, the program found no broadening at which the conductivity is level at 300 K.", "Among the checked alloys that were calculated at 100 to 200 µΩ cm, one constant did as well as this method (22%), so a small difference from another such alloy may not be real."]}}, "density_of_states": {"method": "Our sums over the same levels, in r²SCAN without spin, by our plane-wave PAW DFT code, each broadened by exp(−x²/s²) with s = 0.15 eV, and counting both spins.", "known_error": "It wasn't checked against measurements. A measured Sommerfeld coefficient is larger than the bare one, by the electrons' coupling to vibrations and spins.", "at_the_fermi_level_per_ev_and_atom": 0.49}, "run_times": ["r²SCAN ground state and Kubo–Greenwood sums in our DFT code (102 atoms): 193 s on 16 vCPUs (AMD EPYC)."]}